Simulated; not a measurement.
{"formula": "Li2MnSnO4", "space_group": "I-4m2", "property": "magnetic ground state among collinear orders", "method": {"name": "r²SCAN+U (U = 1.7 eV on Mn)", "program": "dft", "known_error": "On oxides and halides with a U in our tests, it told rightly whether a magnet has a net moment or is an antiferromagnet in 158 of 184, missed measured ordered moments by 0.3 μB on average, and gave an order to 10 of 11 that really have none. Its competing phases and elements may have used any of our builds. Put on one zero, their energies agreed within 0.13 meV per atom in nine of ten, but about one magnetic run in fifty ended in another state."}, "notes": ["The moments are spins alone, and a site's is that within a sphere whose radius is about 0.4 of its atom's shortest bond.", "The values with spin–orbit coupling rest on a further run, with no atom moved and the spins started along c. All the others leave it out.", "In our tests on oxides of divalent Mn or Ni, the gap in r²SCAN with a U was mostly too narrow, by up to 1.8 eV."], "caution": "Some of these results are doubtful; see the notes after them.", "values": {"magnetic_order": "antiferromagnetic", "kind_of_order_is_decided_in_this_method": true, "net_moment_μB_per_formula_unit": 0.0, "site_moments_μB": {"Mn": [4.17, -4.17]}, "with_spin_orbit": {"sizes_of_spin_moments_μB": {"Mn": 4.17}}, "without_it_on_the_same_k_points": {"sizes_of_spin_moments_μB": {"Mn": 4.17}}, "list_of_orders": [{"order": "the ground state's order (spins opposed in all of the Mn–Mn pairs at 4.20 Å and half at 5.58 Å)", "energy_meV_per_magnetic_atom": -37}, {"order": "spins opposed in half of the Mn–Mn pairs at 4.20 Å and half at 5.58 Å", "energy_meV_per_magnetic_atom": -19.0}, {"order": "parallel spins", "energy_meV_per_magnetic_atom": 0}, {"order": "spins opposed in none of the Mn–Mn pairs at 4.20 Å and all at 5.58 Å", "energy_meV_per_magnetic_atom": 0.4}]}, "structure": {"cell": {"a": 4.199, "c": 9.438}, "sites": [["Li", "2a", 0, 0, 0], ["Li", "2c", 0, 0.5, 0.25], ["Mn", "2b", 0, 0, 0.5], ["Sn", "2d", 0, 0.5, 0.75], ["O", "4e", 0, 0, 0.2549], ["O", "4f", 0, 0.5, 0.5357]], "relaxed_in": "r²SCAN+U (U = 1.7 eV on Mn)", "starting_structure": "a calculated one from the Materials Project"}, "ground_state": {"method": "r²SCAN+U", "program": "dft", "energy_above_hull_meV_per_atom": 25}, "notes_on_the_results": {"notes": ["By their coarse meshes of k-points, the list's energies can be several meV off.", "Learned potentials relaxed some other structures of this formula and put them higher, and DFT didn't calculate them, so one may still be lower.", "Spins are opposed in all of the Mn–Mn pairs at 4.20 Å and in half at 5.58 Å. The spins form alternating (110) layers, 3.0 Å apart. The pairs that O bridges at over 140° are Mn–O–Mn at 4.20 Å (162°), all opposed.", "This is the lowest state found from four collinear starts. The list's distances and energies, per Mn, are from rougher runs with fewer k-points, on the structure relaxed from parallel spins. With the two compared states relaxed and with the full k-points, this state lies 38 meV per Mn below parallel spins."]}}